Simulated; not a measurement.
{"formula": "Gd2ZnTiO6", "space_group": "P2_1/c", "property": "effective masses", "method": {"name": "r²SCAN without spin–orbit coupling or phonons, as the bare bands' conductivity masses, averaged over each edge's carriers at 300 K", "program": "The DFT code and BoltzTraP2 26.3.1", "known_error": "We have no test on magnets or on bands as narrow as its holes', whose masses depend strongly on the functional, and whose real carriers often hop as small polarons."}, "notes": ["A carrier's mass is the harmonic mean over directions.", "The distance to the next band is the least at one k-point, among the states within 0.1 eV of the edge.", "Spin–orbit coupling on its heavy atoms can change the masses markedly.", "The moments are held in their order, which a real crystal may have lost at 300 K. Another order, even of nearly the same energy, can halve or double a heavy mass.", "Coordinates of k are in the reciprocal axes of the conventional cell.", "The remaining notes are on the crystal's structure and ground state.", "In a wide-gap oxide of Ti, V, Nb, Ta, Mo or W, the gap in r²SCAN is typically 0 to 15% below the measured edge of absorption, by our tests.", "r²SCAN can choose the wrong magnetic order, or give one to a crystal that really has none."], "structure": {"cell": {"a": 5.356, "b": 5.66, "c": 9.328, "beta": 124.57}, "sites": [["Gd", "4e", 0.2311, 0.0666, 0.7484], ["Zn", "2a", 0, 0, 0], ["Ti", "2d", 0.5, 0, 0.5], ["O", "4e", 0.1508, 0.1862, 0.4472], ["O", "4e", 0.2581, 0.7074, 0.4414], ["O", "4e", 0.3662, 0.0382, 0.2576]], "relaxed_in": "r²SCAN", "starting_structure": "a calculated one from the Materials Project"}, "values": {"electron_mass_mₑ": 2.9, "electron_masses_by_direction_mₑ": {"along b": 1.5, "at 4° from c": 3.5, "at 4° from the normal to the bc plane": 11}, "electron_density_of_states_mass_mₑ": 3.0, "effective_density_of_conduction_states_at_300_K_per_cm3": 1.3e+20, "conduction_bottom_at": "zone-boundary point k = (0.5, 0, 0)", "distance_to_the_next_conduction_band_of_its_spin_eV": 0.04, "hole_mass_mₑ": 3.2, "hole_masses_by_direction_mₑ": {"along b": 2.6, "at 7° from a": 2.9, "at 7° from the normal to the ab plane": 4.7}, "hole_density_of_states_mass_mₑ": 8.6, "effective_density_of_valence_states_at_300_K_per_cm3": 6.4e+20, "valence_top_at": "zone-boundary point k = (0.5, 0, 0)", "distance_to_the_next_valence_band_of_its_spin_eV": 0.0}, "ground_state": {"method": "r²SCAN", "program": "dft", "energy_above_hull_meV_per_atom": 18, "magnetic_order": "antiferromagnetic"}, "run_times": {"this_property": ["r²SCAN single point with band energies, 6 runs (20 atoms, 168 k-points, spin-polarised): from 32 s (bands at 1 k-point) to 3.1 min (bands at 320 k-points) on 16 vCPUs, summing to 9.0 min.", "BoltzTraP2, band interpolation and Boltzmann transport (20 atoms, 20 bands, 583 irreducible k-points): 14 s on 4 vCPUs (AMD EPYC).", "Together these used 2.4 vCPU-hours."]}}